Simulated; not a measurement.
{"formula": "CuCd(SeO3)2", "space_group": "P2_1/c", "property": "the paramagnet's gap, local moment and mass enhancement, from its frontier d bands alone", "method": {"name": "DMFT on the frontier bands, starting from the crystal as relaxed in r²SCAN", "program": "w2dynamics 1.1.5; Quantum ESPRESSO 7.5; our DFT code; TRIQS 4.0.2", "settings": {"bands": "r2scan", "kelvin": 600}, "run_in": "r²SCAN+DMFT on the frontier bands at 600 K", "by_quantity": ["band gap: r²SCAN+DMFT on the frontier bands at 600 K, paramagnetic"], "in_general": "Dynamical mean-field theory, by quantum Monte Carlo without magnetic order, on only the r²SCAN d bands at the Fermi level, which must stand apart. U and J come from the constrained RPA, raised by 15% (PBEsol's by 30%) where only some d orbitals count. Only density–density terms are kept. Correlations between atoms, spin–orbit coupling and other bands, which may narrow a gap, are left out. Quantum ESPRESSO gives the bands, our DFT code U and J, w2dynamics the impurity's solution, and TRIQS the lattice sums. Our own scripts choose the bands, run the loop, fit the self-energy, and derive gaps, masses and γ.", "caveats": ["Whether and by how much the calculated U and J are raised was chosen here to suit measured gaps and heat capacities, perhaps including this crystal's."]}, "caution": "Some of these results are doubtful; see the notes after them.", "structure": {"cell": {"a": 7.495, "b": 10.497, "c": 7.285, "beta": 93.77}, "sites": [["Cu", "4e", 0.1842, 0.0837, 0.4755], ["Cd", "4e", 0.241, 0.0466, 0.0173], ["Se", "4e", 0.0657, 0.7217, 0.7471], ["Se", "4e", 0.4437, 0.6044, 0.1962], ["O", "4e", 0.0417, 0.6244, 0.9314], ["O", "4e", 0.0422, 0.6135, 0.5718], ["O", "4e", 0.141, 0.2063, 0.2726], ["O", "4e", 0.2842, 0.0134, 0.7101], ["O", "4e", 0.3678, 0.012, 0.3315], ["O", "4e", 0.4797, 0.633, 0.4236]], "relaxed_in": "r²SCAN", "starting_structure": "a measured one from the Crystallography Open Database"}, "values": {"paramagnet's_state_by_DMFT_on_the_frontier_bands_(insulator_semimetal_bad_metal_damped_metal_or_Fermi_liquid)": "insulator", "paramagnet's_gap_by_DMFT_on_the_frontier_bands_in_eV": 3.7, "gap_clear_of_the_other_bands_in_DMFT_on_the_frontier_bands": false, "mass_enhancement_by_DMFT_on_the_frontier_bands": null, "electronic_heat_capacity_coefficient_γ_by_DMFT_on_the_frontier_bands_per_formula_unit_in_mJ/(mol_K²)": null, "paramagnet's_lasting_local_moment_along_one_axis_by_DMFT_on_the_frontier_bands_in_μB": 1.0, "instantaneous_local_moment_along_one_axis_by_DMFT_on_the_frontier_bands_in_μB": 1.0}, "notes_on_the_results": {"notes": ["DMFT of the paramagnet at 600 K, by w2dynamics and TRIQS on Cu's dx²−y² bands alone, which in Quantum ESPRESSO's r²SCAN (with PBEsol's pseudopotentials) without spin are 0.26 eV wide and hold 1 electron in one orbital on each Cu. U = 3.8 eV comes from the constrained RPA, by our DFT code, whose 3.3 eV is raised by 15%, since it screens too much. That raise was chosen to suit known oxides, and near a Mott transition it decides whether there is a gap.", "The paramagnet is an insulator, with a gap of 3.7 eV, where the bands have none. That counts these bands alone. In r²SCAN the nearest others lie 1.2 eV below the Fermi level and 3.1 eV above it, so some may fall within the gap and narrow it.", "The number of electrons on each Cu fluctuates by ±0.02. The orbital exchanges electrons with the neighbours too seldom to be sampled, and takes the free ion's self-energy (Hubbard-I).", "Its moment is 1.00 μB at any instant, as a root mean square along one axis, and 1.00 μB of that lasts rather than being screened. The states peak at roughly −1.9 and +1.9 eV from the middle of the gap."], "on_the_method": {"caveats": ["The paramagnet is an insulator, with a gap of 3.7 eV, where the bands have none. That counts these bands alone."]}}, "run_times": {"this_calculation": ["Quantum ESPRESSO, r²SCAN ground state and orbital-projected bands (40 atoms): 1.7 h on 16 vCPUs (Intel Xeon)."]}}